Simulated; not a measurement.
{"formula": "Ce2GdPt3Pb3", "space_group": "Amm2", "property": "relaxed structure and formation energy", "method": {"name": "r²SCAN", "program": "dft", "known_error": "On alloys and other crystals with few anions or none in our tests, it missed measured formation enthalpies by 0.05 eV per atom and volumes by 1.5% on average."}, "notes": ["A learned potential took the relaxation's first steps, and DFT finished it. No distortion of lower symmetry was looked for, except any that an order of spins or orbitals brings, so the crystal may be unstable against one.", "The values with spin–orbit coupling rest on a further run, with no atom moved and the spins started along c. All the others leave it out. In our tests on four compounds of Pb, formation energies lay 0.12 eV per atom below measured enthalpies on average without the coupling, and 0.03 below with it.", "The hull is built from a list of measured and predicted phases of these elements, in the same method. Most of those were relaxed by a learned potential and then loosely by DFT, which in a few left the potential's cell as it was.", "In our tests the cohesive energies of 22 transition metals missed by 0.4 eV per atom on average, and a compound carries its elements' errors in proportion.", "Without spin–orbit coupling, which lowers free atoms of Tl, Pb, Bi and Po, the cohesive energy is too high.", "The states at the Fermi level are averaged over about 0.1 eV.", "A label such as Pt1 counts that element's sites, in the structure's order.", "Our list of phases has no other structure of this formula, so none was compared.", "r²SCAN leaves the 4f electron of trivalent Ce at the Fermi level, which can make an insulator a metal. A partly filled 4f shell has several states in r²SCAN, and a calculation can end in one that is up to 0.1 eV per atom above the lowest.", "r²SCAN can give a metal moments that are too large, or that the real one lacks, and can choose the wrong order.", "The moment on Ce is the spin alone, without the orbital moment, which opposes the spin and is usually larger."], "caution": "Some of these results are doubtful; see the notes after them.", "values": {"formation_energy_eV_per_atom": -0.942, "energy_above_hull_meV_per_atom": 4, "cohesive_energy_eV_per_atom": 5.1, "band_gap_eV": 0.0, "states_at_fermi_level_per_eV_per_atom": 0.41, "unenhanced_sommerfeld_coefficient_mJ_per_K2_per_mol_of_atoms": 0.96, "density_g_per_cm3": 12.69, "volume_Å3_per_atom": 23.92, "magnetic_order": "ferromagnetic", "kind_of_order_is_decided_in_this_method": false, "net_moment_μB_per_formula_unit": 9.35, "formation_energy_with_spin_orbit_eV_per_atom": -0.919, "band_gap_with_spin_orbit_eV": 0.0, "states_at_fermi_level_with_spin_orbit_per_eV_per_atom": 0.48, "dimensions_of_bonding": 3, "is_polar": true, "nearest_neighbours_Å": {"Pt–Pb": 2.86, "Gd–Pt": 3.11, "Ce–Pt": 3.13}, "neighbours": {"Ce": "5 Pt (2 at 3.13, 2 at 3.14 and 1 at 3.19 Å) and 6 Pb (2 at 3.31, 2 at 3.46 and 2 at 3.48 Å)", "Gd": "5 Pt (4 at 3.11 and 1 at 3.12 Å) and 6 Pb (2 at 3.32 and 4 at 3.44 Å)", "Pt1": "6 Pb (4 at 2.86 and 2 at 2.90 Å), 1 Gd at 3.12 Å and 2 Ce at 3.19 Å", "Pt2": "3 Pb (1 at 2.90, 1 at 2.91 and 1 at 2.96 Å), 2 Gd at 3.11 Å and 4 Ce (2 at 3.13 and 2 at 3.14 Å)", "Pb1": "4 Pt at 2.90 Å, 2 Gd at 3.32 Å, 2 Pb at 3.46 Å and 4 Ce at 3.46 Å", "Pb2": "4 Pt (2 at 2.86, 1 at 2.91 and 1 at 2.96 Å), 4 Ce (2 at 3.31 and 2 at 3.48 Å), 2 Pb at 3.43 and 3.46 Å and 2 Gd at 3.44 Å"}, "lowest_mixture_of_other_formulas": [{"formula": "CePtPb", "space_group": "P-62m", "share_of_atoms": 0.667, "formation_energy_eV_per_atom": -0.952, "structure_is_by_analogy": true}, {"formula": "GdPtPb", "space_group": "P-62m", "share_of_atoms": 0.333, "formation_energy_eV_per_atom": -0.935, "structure_is_by_analogy": true}], "energy_above_that_mixture_meV_per_atom": 4}, "structure": {"cell": {"a": 4.141, "b": 13.409, "c": 7.753}, "sites": [["Ce", "4d", 0, 0.2048, 0], ["Gd", "2a", 0, 0, 0.3884], ["Pt", "2a", 0, 0, 0.7909], ["Pt", "4e", 0.5, 0.1647, 0.2951], ["Pb", "2b", 0.5, 0, 0.0529], ["Pb", "4e", 0.5, 0.128, 0.665]], "relaxed_in": "r²SCAN", "before_relaxation": {"source": "a calculated one from the Open Quantum Materials Database", "space_group": "Amm2", "cell": {"a": 4.149, "b": 13.557, "c": 7.863}, "sites": [["Ce", "4d", 0, 0.2038, 0], ["Gd", "2a", 0, 0, 0.3903], ["Pt", "2a", 0, 0, 0.7879], ["Pt", "4e", 0.5, 0.1612, 0.2985], ["Pb", "2b", 0.5, 0, 0.0522], ["Pb", "4e", 0.5, 0.1284, 0.6664]]}}, "notes_on_the_results": {"notes": ["The formation energy is relative to fcc Ce, ferromagnetic hcp Gd, fcc Pt and fcc Pb.", "The magnetic order is undecided, since the lowest states are too close to rank with confidence."]}, "run_times": {"relaxation_and_ground_state": ["The learned potential PET-OMat, first guess at the structure, which DFT may not use (9 atoms): 11 s on 4 vCPUs (AMD EPYC).", "r²SCAN single point, 6 runs (9 atoms, spin-polarised): from 2.1 min (168 k-points, light settings) to 3.6 min (180 k-points, light settings) on 4 vCPUs (AMD EPYC), summing to 17 min.", "r²SCAN single point, 17 runs (spin-polarised): from 88 s (18 atoms, 75 k-points, light settings) to 12 min (18 atoms, 240 k-points) on 16 vCPUs (AMD EPYC), summing to 85 min.", "r²SCAN relaxation, 9 runs (spin-polarised): from 2.6 min (9 atoms, 180 k-points, 5 steps) to 14 min (9 atoms, 420 k-points, 5 steps) on 16 vCPUs (AMD EPYC), summing to 63 min.", "r²SCAN relaxation, with its SCF unconverged, 2 runs (9 atoms, spin-polarised): 1.7 min (180 k-points) and 3.6 min (420 k-points) on 16 vCPUs (AMD EPYC).", "r²SCAN single point with band energies, 5 runs (9 atoms, 480 k-points, bands at 176 k-points, spin-polarised): 3.0 to 9.1 min each on 16 vCPUs (AMD EPYC), summing to 26 min.", "r²SCAN single point with density of states (9 atoms, 96 k-points, 768-point k-mesh for the density of states, spin-polarised): 58 s on 16 vCPUs (AMD EPYC).", "r²SCAN+SOC single point with density of states, 2 runs (9 atoms, 96 k-points, 768-point k-mesh for the density of states): 6.2 to 15 min each on 16 vCPUs (AMD EPYC).", "Together these used 55 vCPU-hours."]}}